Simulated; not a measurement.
{"formula": "Rb3ZnBr5", "space_group": "Pnma", "property": "lattice thermal conductivity", "of": {"temperature_K": 600}, "method": {"name": "the phonons' Boltzmann equation with three-phonon, four-phonon and isotope scattering, and wave-like tunnelling between branches, on forces from r²SCAN+rVV10", "program": "The DFT code, phono3py 4.13 and FourPhonon 1.3, with our own scripts for the force constants", "known_error": "In our tests near 300 K, some in PBEsol, crystals that were too anharmonic for this method or had imaginary modes came out at 0.3 to 4 times the measured value."}, "notes": ["The crystal is taken as perfectly ordered, and any mixing of its elements on one kind of site, as in a solid solution, would usually lower the conductivity, and greatly if their masses differ widely.", "An element's sites are numbered in the order in which the structure lists them.", "Wavevectors q are in the reciprocal axes of the conventional cell.", "The remaining notes are on the crystal's structure and ground state.", "The gap of a halide in r²SCAN+rVV10 is typically 25 to 35% too narrow, by our tests."], "caution": "Some of these results are doubtful; see the notes after them.", "values": {"conductivity_W_per_m_K": null}, "structure": {"cell": {"a": 8.946, "b": 10.442, "c": 13.182}, "sites": [["Rb", "4c", 0.0844, 0.25, 0.0473], ["Rb", "8d", 0.0825, 0.0168, 0.3281], ["Zn", "4c", 0.1898, 0.25, 0.607], ["Br", "4c", 0.1339, 0.25, 0.7849], ["Br", "4c", 0.3299, 0.25, 0.2658], ["Br", "4c", 0.4614, 0.25, 0.9904], ["Br", "8d", 0.1874, 0.5547, 0.0632]], "relaxed_in": "r²SCAN+rVV10", "starting_structure": "a calculated one from the Materials Project"}, "ground_state": {"method": "r²SCAN+rVV10", "program": "dft", "energy_above_hull_meV_per_atom": 0, "magnetic_order": "none"}, "notes_on_the_results": {"notes": ["The conductivity isn't settled, since in displacements as large as thermal motion's at 600 K the cubic forces are 41.0% of the harmonic ones, and we trust force constants of the lattice at rest only up to 30%. The fitted force constants give no imaginary phonon.", "Its phonons' widths are on average 29.6% of their frequencies, counting none as over 100%, where we trust this perturbation theory only up to 8%. Without four-phonon scattering, whose calculated rates are unsure once they are so high, the mean width would be 12.4%. The solution itself came to 0.19 W/(m K), as a mean over directions. That and the figures below may be far off, and count as no values. In our tests, crystals that were too anharmonic mostly came out at 0.4 to 0.9 times their measured conductivities, but CuI at 4 times. The force constants were fitted to the forces in 40 randomly displaced supercells, with Born charges found by perturbation theory with r²SCAN.", "By direction, the solution came to 0.18 W/(m K) along a, 0.21 along b and 0.17 along c.", "The heat capacity is 1.20 MJ/(m³ K). In displacements as large as classical thermal motion's, the cubic forces are 41% of the harmonic ones. The strongest bonds set that figure, which says little of a loosely held atom. Over all the modes, most of which carry little heat, the phonons' widths are on average 29.6% of their frequencies, and would be 12.4% without four-phonon scattering. Four-phonon collisions make 34% of the scattering of those that carry the heat.", "Half of the heat is carried by phonons below 18 cm⁻¹, and nine tenths below 64, in a spectrum that reaches 245 and whose widest gap runs from 114 to 185. Half is carried by free paths of over 2.9 nm, in modes that hold 0.42% of the heat capacity. Half is carried by phonons that are faster than 1.3 km/s, and half by those that live longer than 1.8 ps. These medians follow whichever modes still carry the heat, so more scattering can raise them.", "By frequency, in steps of 10 cm⁻¹ from zero, the shares of the heat are 9, 50, 20, 4, 3, 3, 2, 2, 1 and 2%, with 4% above 100. By branch, counted from the lowest at each wavevector, the first 6 carry 27, 24, 24, 2, 1 and 0%, and the other 102 together 21%.", "These are the 8 modes with the largest shares of the heat on this mesh of 125 wavevectors, each with its number of equivalent wavevectors, its frequency, speed and lifetime, and their joint share: branch 3 at q = (0, 0, 1/5), ×2, 12 cm⁻¹, 2.3 km/s, 6.2 ps, 5.7%; branch 3 at q = (1/5, 0, 0), ×2, 18 cm⁻¹, 2.3 km/s, 2.8 ps, 4.5%; branch 3 at q = (0, 1/5, 0), ×2, 19 cm⁻¹, 2.7 km/s, 2.2 ps, 4.1%; branch 1 at q = (1/5, 0, 1/5), ×4, 12 cm⁻¹, 1.3 km/s, 5.0 ps, 4.0%; branch 1 at q = (1/5, 1/5, 1/5), ×8, 14 cm⁻¹, 1.2 km/s, 3.0 ps, 3.6%; branch 2 at q = (0, 0, 1/5), ×2, 8 cm⁻¹, 1.5 km/s, 8.7 ps, 3.4%; branch 2 at q = (1/5, 1/5, 0), ×4, 14 cm⁻¹, 1.3 km/s, 4.2 ps, 3.3%; branch 3 at q = (1/5, 0, 1/5), ×4, 22 cm⁻¹, 2.1 km/s, 1.6 ps, 3.2%. The modes nearest Γ also stand for the longer waves that the mesh misses, so their shares, and those of the lowest frequencies, depend on the mesh. The four-phonon rates are sampled at random, so the lifetime and share of a mode that is scattered mostly that way can be far off.", "It would be 15% higher without four-phonon scattering, the same with one isotope of each element, and the same by relaxation times. Tunnelling between modes gives 79% of it, or 0.15 W/(m K), which is left out of the shares of the heat above. Our own correction for the longest sound waves, which phono3py's mesh samples poorly, gives 4% of the conductivity. In grains of 100 nm, whose walls scatter every phonon, it is 0.19 W/(m K), or 100% as much. That includes 0.15 W/(m K) of tunnelling, which was calculated again with the walls' scattering added to the modes' widths. Of the heat in those grains, tunnelling aside, half is carried below 18 cm⁻¹ and nine tenths below 67, and the lowest three branches carry 74%. With tunnelling, the conductivity within such a grain is 0.18 W/(m K) along a, 0.21 along b and 0.17 along c. Tunnelling isn't calculated again for the mean values without four-phonon scattering and with one isotope of each element, but is held at 0.15 W/(m K).", "By the fitted force constants, the lowest optical mode at Γ is 27 cm⁻¹, with 83% of its kinetic energy on Br (46% on Br1 and 28% on Br4) and 12% on Rb; and the lowest mode of the waves that double the cell, at q = (0, 0, 1/2), is 17 cm⁻¹, moving the atoms mostly along b, with 59% of its kinetic energy on Br (22% on Br4 and 17% on Br1) and 32% on Rb (21% on Rb2 and 11% on Rb1). Under 40 cm⁻¹ the fit can be off by tens of cm⁻¹, and can hide a weak instability. A mode can be low because its atoms are heavy, so these shares needn't show which atom is held most loosely.", "At 600 K its phonons are strongly damped. Heat then also shifts their frequencies, which is left out, and can change the value by a third or more.", "A separate calculation of its harmonic spectrum, by frozen waves, found no imaginary mode at its own wavevectors."]}, "run_times": {"this_property": ["Drawing of randomly displaced supercells: 3 s on 4 vCPUs (Intel Xeon).", "r²SCAN+rVV10 single point, 44 runs: from 12 s (108 atoms, 1 k-point) to 58 s (180 atoms, 2 k-points) on 16 vCPUs, summing to 21 min.", "r²SCAN DFPT permittivity and Born charges with their ground state (36 atoms, 8 k-points, further k-points of its own for the field's response): 42 s on 16 vCPUs (AMD EPYC).", "phono3py and FourPhonon, phonon Boltzmann transport with three-phonon scattering and randomly sampled four-phonon processes, after a fit of force constants to given forces (36 atoms, 125 three-phonon q-points): 8.5 min on 16 vCPUs (AMD EPYC).", "Together these used 8.1 vCPU-hours."]}}